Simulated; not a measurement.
{"formula": "SrPtIn", "space_group": "Pnma", "property": "vacancy", "of": {"defect": "Sr vacancy", "charge": 0}, "method": {"name": "r²SCAN supercell, relaxed in a fixed cell", "program": "dft", "known_error": "In 25 pure metals the vacancy's energy was 0.3 eV from the measured one on average and up to 1.1 eV off; no alloy or metallic compound was checked, and of magnetic compounds only two oxides, whose O vacancies were 0.3 and 0.9 eV too high."}, "notes": ["It is in a supercell of 48 atoms that repeats every 11.4 Å.", "In the compound the chemical potential of Sr is at most its element's, and wherever it is lower, the vacancy costs less by as much.", "The values leave out spin–orbit coupling."], "values": {"formation_energy_with_its_atom_put_in_its_element_eV": 2.74, "the_same_with_no_atom_moved_eV": 3.06, "element_as": "fcc Sr (space group Fm-3m, ferromagnetic in r²SCAN, unlike the real metal; the moments lower that metal by about 8 meV per Sr atom)", "change_of_net_moment_muB": 0.0}, "structure": {"cell": {"a": 7.623, "b": 4.53, "c": 8.514}, "sites": [["Sr", "4c", 0.0304, 0.25, 0.1786], ["Pt", "4c", 0.2784, 0.25, 0.8795], ["In", "4c", 0.1463, 0.25, 0.5654]], "relaxed_in": "r²SCAN", "starting_structure": "a calculated one from the Materials Project"}, "ground_state": {"method": "r²SCAN", "program": "dft", "energy_above_hull_meV_per_atom": 0, "magnetic_order": "none"}, "notes_on_the_results": {"notes": ["Relaxing moves the nearest atoms: 5 Pt by 0.09 Å outwards on average; 6 In by between 0.18 Å inwards and 0.02 Å outwards.", "A learned potential (PET-OMat) gave DFT its first guess, and found no other low minimum by pushing the atoms around this vacancy."]}, "run_times": {"this_property": ["The learned potential PET-OMat, relaxations of a supercell with a vacancy (47 atoms, 1 defect position): 19 s on 16 vCPUs (Intel Xeon).", "r²SCAN relaxation in a fixed cell, 2 runs (16 k-points, 4 steps): 59 s (48 atoms) and 60 s (47 atoms) on 16 vCPUs (Intel Xeon).", "r²SCAN single point, 5 runs: from 15 s (12 atoms, 500 k-points) to 85 s (47 atoms, 16 k-points, spin-polarised) on 16 vCPUs, summing to 4.5 min.", "r²SCAN single point (12 atoms, 64 k-points): 24 s on 4 vCPUs (Intel Xeon).", "Together these used 1.8 vCPU-hours.", "Its runs, timed or not, include those on the perfect crystal, but not any shared ones behind its element's energy."]}}